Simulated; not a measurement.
{"formula": "K2CoO3", "space_group": "Cmcm", "property": "band gap", "method": {"name": "HSE06, without phonons or spin–orbit coupling", "program": "dft", "known_error": "In our tests on 44 magnetic insulators of 3d metals, HSE06 missed the measured gap, mostly an edge of absorption, by 0.7 eV on average, and was usually too wide."}, "notes": ["Coordinates of k are in the reciprocal axes of the conventional cell.", "The remaining notes are on the crystal's structure and ground state.", "r²SCAN+U can choose the wrong magnetic order, or give one to a crystal that really has none."], "caution": "The crystal's structure or ground state is in some doubt; see the notes after the results.", "structure": {"cell": {"a": 9.719, "b": 6.975, "c": 5.293}, "sites": [["K", "8g", 0.1607, 0.1539, 0.25], ["Co", "4c", 0, 0.5765, 0.25], ["O", "4c", 0, 0.8314, 0.25], ["O", "8e", 0.375, 0, 0]], "relaxed_in": "r²SCAN+U (U = 2.3 eV on Co)", "starting_structure": "a calculated one from the Alexandria database"}, "values": {"band_gap_eV": 2.3, "gap_type": "direct", "valence_top_at": "zone-boundary point k = (0.5, 0.5, 0.5)", "conduction_bottom_at": "zone-boundary point k = (0.5, 0.5, 0.5)", "least_direct_gap_eV": 2.3, "sizes_of_the_largest_moments_within_atomic_spheres_μB": {"Co": 2.12, "O": 0.5}}, "ground_state": {"method": "r²SCAN+U", "program": "dft", "energy_above_hull_meV_per_atom": 33, "band_gap_eV": 1.0, "magnetic_order": "antiferromagnetic"}, "notes_on_the_results": {"notes": ["The valence bands are as high at a point near k = (0.01, 0.6, 0.5), to within 0.01 eV.", "The remaining notes are on the crystal's structure and ground state.", "The crystal lies 33 meV per atom above another structure of this formula, one from Alexandria in space group Cmce."]}, "run_times": {"this_property": ["HSE06 single point with band energies (12 atoms, 36 k-points, bands at 5 k-points, spin-polarised): 36 s on 16 vCPUs (Intel Xeon)."]}}